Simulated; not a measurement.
{"material": "amorphous SiO₂/largely crystalline HfO₂ with an oxide layer of 75% Rb and 25% Y", "family": "dipole layers between amorphous silica and largely crystalline hafnia", "design": {"dopant": "Rb", "codopant": "Y", "share": 25}, "added_cations_1e14_per_cm2": {"Rb": 5.44, "Y": 1.81}, "method": "Learned potentials made this structure. NEP89 quenched the two films, and PET-MAD relaxed them, and then, with every mass set to 25 u, melted the middle of the stack at 5000 K, held it at 3200 K for 4.5 ps, cooled it to 1400 K in 9 ps and then to 100 K, and relaxed it. r²SCAN at 500 eV (PAW, Γ point, dipole correction) then relaxed it for up to 12 steps, towards 0.12 eV/Å. Atoms tagged 0 stayed where the potentials put them, and those tagged 2 moved as one body. The undoped stacks' and crystalline oxides' values were calculated beforehand in the DFT code, with the same PAW files. A threshold shift is the vacuum step of a blank, which is the same stack with a layer of HfO₂, less this stack's.", "check_against_measurements": "This method missed its check: for six elements, differences between mean shifts were 0.32 V off, where 0.25 was allowed and predicting no change gives 0.44. That supports a large change's direction, and not its size. The other quantities are unchecked. No measured shift was compared for Rb. Measured with Y alone, in other stacks: −0.14 V for 0.1 nm of its oxide, and −0.22 V for 0.7 nm (Zheng et al., IEEE Transactions on Electron Devices, 2022).", "limits": "There is no silicon channel, gate metal or fixed charge, and the layer was put at the interface by hand. The potentials have no explicit long-range electrostatics. PET-MAD's energies favour large dipoles more than r²SCAN's do, so it probably exaggerates differences between layers. The slab's free faces can set its gap. The melt's height is fixed by an assumed volume for each oxide, which the added thickness mostly repeats.", "note": "This is one small glass. Its step scatters from glass to glass by 0.6 to 1.2 V, depending on the layer, so only the mean of many is a prediction. A state's shares are as the DFT code divides it among the atoms, and another division would give other shares.", "zero_of_the_shifts": "The blank only adds HfO₂ to HfO₂, which should shift nothing, yet its vacuum step lies 0.26 ± 0.05 V from that of the stack with no layer, for an unknown cause. So the zero of these shifts is unsure by about that much, and those from the blank were mostly more negative than the measured ones.", "threshold_shift_of_all_cells_V": {"mean": -1.668, "standard_error": 0.107, "cells": 122, "mean_from_the_stack_with_no_layer": -1.406}, "r2SCAN": {"vacuum_step_hafnia_less_silica_eV": -0.394, "slab_gap_eV": 3.859, "highest_filled_state_shares": {"O": 0.94, "Si": 0.05, "Hf": 0.0, "Rb": 0.01, "Y": 0.0}, "lowest_empty_state_shares": {"O": 0.45, "Si": 0.06, "Hf": 0.02, "Rb": 0.28, "Y": 0.19}, "threshold_shift_V": -0.403, "largest_force_left_eV_per_angstrom": 0.425, "dopants": {"Rb": {"effective_coordination_number": 4.87, "oxygen_bond_angstrom": 2.948, "share_of_its_oxygens_on_Si": 0.68, "share_of_its_oxygens_on_Hf": 0.46}, "Y": {"effective_coordination_number": 4.31, "oxygen_bond_angstrom": 2.15, "share_of_its_oxygens_on_Si": 0.56, "share_of_its_oxygens_on_Hf": 0.67}}, "Si_O_Si_bridges": 42, "oxygens_on_one_Si": 12, "O_O_bonds": 0}, "structure_from_the_learned_potentials": {"cell_angstrom": [10.5, 10.5, 29.0], "elements": "O Si O O Si O O O Si O O O Si Si O O Si O O Si Si Si O O O O O O O Si Si O O Si O Si Si O Si O O O O O O O Si O O Si O Si O Si O Si O O O Si O O O Si O O Si Si O O O O O O Hf O O Hf O Hf O Hf O O Hf O O O O O O Hf O O Hf Hf O O Hf O Hf O O O O O O Hf Hf Hf O Hf O Hf Hf O Hf O O O O Hf O O O Hf Hf O O Hf O O O Hf O O Hf O O O Hf O O O Rb Rb O O O Rb O O Rb Y Rb O Rb Y", "tags": "11101001111001111000000001101101110011010000100011111010011010010000101122212222121121212211212111112211211111222112112211221221122212111222122111111111111111", "positions_angstrom": [[3.882, 6.299, 16.484], [0.866, 8.771, 10.121], [5.953, 6.145, 8.991], [5.727, 4.44, 7.164], [4.323, 8.28, 11.592], [9.86, 3.636, 5.764], [4.069, 10.345, 7.502], [7.66, 8.146, 10.464], [1.967, 0.803, 10.518], [6.945, 3.886, 9.583], [5.807, 7.914, 12.221], [3.89, 1.062, 5.16], [5.192, 7.603, 5.948], [7.052, 1.236, 12.535], [0.967, 7.1, 10.338], [3.078, 5.949, 8.998], [1.805, 6.969, 8.894], [2.062, 2.992, 5.513], [9.553, 6.292, 5.922], [6.739, 4.906, 8.321], [4.602, 10.347, 5.957], [10.162, 10.208, 6.39], [0.714, 2.523, 7.7], [4.682, 3.587, 5.076], [3.867, 2.398, 7.419], [7.286, 10.154, 12.191], [1.608, 9.826, 11.087], [0.279, 1.008, 5.592], [8.946, 2.311, 9.045], [8.547, 8.686, 9.245], [3.622, 2.554, 5.799], [1.785, 8.605, 8.746], [2.979, 1.616, 11.508], [7.329, 8.509, 12.066], [6.201, 0.14, 6.125], [4.479, 6.776, 8.792], [5.305, 5.55, 16.491], [0.561, 1.53, 10.182], [4.22, 1.172, 8.444], [2.738, 0.899, 9.132], [7.399, 4.626, 5.188], [4.439, 8.884, 5.25], [8.222, 4.952, 7.635], [5.248, 6.187, 5.153], [5.146, 1.342, 9.746], [1.017, 6.368, 7.629], [5.783, 4.693, 5.571], [9.318, 7.638, 8.258], [5.455, 4.326, 15.462], [8.923, 2.273, 16.488], [4.367, 9.93, 11.469], [4.508, 0.992, 11.259], [10.25, 1.37, 16.43], [8.778, 4.847, 6.088], [5.448, 1.69, 12.334], [7.301, 9.563, 6.628], [8.658, 9.953, 5.849], [8.925, 3.567, 15.549], [3.169, 7.675, 12.456], [10.303, 7.266, 7.013], [7.814, 2.137, 11.428], [10.142, 0.188, 7.944], [4.367, 7.405, 7.318], [8.315, 3.21, 10.291], [7.586, 9.566, 8.23], [0.325, 8.695, 6.36], [10.347, 1.604, 8.711], [0.586, 2.57, 6.085], [9.244, 4.305, 10.935], [6.732, 8.081, 6.225], [9.845, 9.296, 10.065], [4.371, 7.854, 9.983], [8.828, 9.433, 21.91], [5.328, 6.71, 22.109], [1.829, 8.184, 23.495], [0.104, 8.064, 19.912], [3.57, 1.788, 23.918], [0.075, 0.348, 22.388], [5.321, 4.181, 21.912], [0.075, 5.597, 22.396], [8.717, 5.268, 18.162], [5.33, 8.184, 23.499], [3.521, 8.039, 20.091], [0.079, 2.786, 19.99], [7.076, 0.346, 22.396], [5.421, 0.01, 18.294], [7.074, 1.786, 23.924], [7.056, 0.068, 20.307], [0.078, 9.479, 23.862], [1.826, 6.71, 22.107], [10.487, 6.475, 16.346], [8.886, 3.986, 19.784], [1.825, 1.46, 22.103], [8.273, 7.779, 13.114], [8.822, 2.933, 23.5], [1.854, 9.2, 19.772], [3.591, 0.071, 20.188], [6.685, 6.459, 16.444], [7.076, 1.262, 18.657], [5.382, 5.155, 18.144], [1.822, 2.932, 23.496], [7.081, 9.48, 23.872], [1.814, 5.262, 18.335], [7.136, 2.802, 20.012], [3.578, 7.04, 23.918], [7.064, 5.342, 20.224], [3.65, 5.301, 20.207], [5.355, 3.857, 19.76], [0.204, 1.271, 18.527], [3.498, 6.612, 18.586], [0.075, 1.785, 23.92], [3.576, 5.597, 22.394], [8.827, 6.71, 22.108], [3.616, 1.304, 18.29], [1.858, 3.869, 19.779], [8.825, 1.463, 22.106], [0.153, 6.629, 18.386], [8.751, 7.783, 18.188], [3.58, 9.482, 23.87], [0.079, 7.038, 23.923], [5.462, 2.528, 18.087], [8.866, 9.157, 19.81], [5.333, 9.431, 21.914], [5.326, 1.459, 22.11], [3.648, 2.777, 19.875], [8.829, 8.184, 23.496], [7.075, 5.595, 22.397], [10.492, 5.348, 20.181], [5.29, 7.704, 18.397], [3.575, 0.346, 22.393], [7.066, 4.228, 23.873], [1.832, 9.431, 21.909], [1.85, 0.009, 18.216], [5.322, 2.934, 23.498], [0.147, 0.072, 20.252], [7.501, 1.442, 16.568], [5.279, 9.19, 19.83], [8.817, 4.183, 21.915], [7.08, 7.036, 23.924], [1.823, 4.181, 21.913], [7.062, 6.699, 18.669], [0.068, 4.228, 23.869], [3.571, 4.231, 23.87], [1.844, 2.521, 18.198], [0.024, 6.381, 12.763], [2.905, 8.727, 15.339], [8.847, 0.079, 18.416], [1.887, 7.794, 18.155], [8.922, 2.653, 18.13], [8.59, 9.476, 15.606], [7.096, 8.095, 20.114], [3.81, 1.366, 16.29], [1.409, 4.132, 10.38], [8.655, 5.604, 15.995], [1.895, 3.874, 15.885], [7.22, 1.575, 14.066], [6.476, 5.139, 12.325], [5.669, 2.176, 15.63]]}, "structure_after_r2SCAN": {"cell_angstrom": [10.5, 10.5, 29.0], "elements": "O Si O O Si O O O Si O O O Si Si O O Si O O Si Si Si O O O O O O O Si Si O O Si O Si Si O Si O O O O O O O Si O O Si O Si O Si O Si O O O Si O O O Si O O Si Si O O O O O O Hf O O Hf O Hf O Hf O O Hf O O O O O O Hf O O Hf Hf O O Hf O Hf O O O O O O Hf Hf Hf O Hf O Hf Hf O Hf O O O O Hf O O O Hf Hf O O Hf O O O Hf O O Hf O O O Hf O O O Rb Rb O O O Rb O O Rb Y Rb O Rb Y", "tags": "11101001111001111000000001101101110011010000100011111010011010010000101122212222121121212211212111112211211111222112112211221221122212111222122111111111111111", "positions_angstrom": [[5.58, 6.893, 16.211], [0.845, 8.783, 10.119], [5.948, 6.132, 8.983], [5.727, 4.44, 7.164], [4.494, 8.286, 11.552], [9.86, 3.636, 5.764], [4.069, 10.345, 7.502], [7.705, 8.064, 10.414], [1.981, 0.867, 10.514], [6.925, 3.854, 9.54], [5.978, 8.062, 12.245], [3.89, 1.062, 5.16], [5.192, 7.603, 5.948], [7.194, 1.274, 12.378], [0.93, 7.127, 10.413], [3.076, 5.988, 9.081], [1.75, 6.923, 8.958], [2.062, 2.992, 5.513], [9.553, 6.292, 5.922], [6.739, 4.906, 8.321], [4.602, 10.347, 5.957], [10.162, 10.208, 6.39], [0.714, 2.523, 7.7], [4.682, 3.587, 5.076], [3.867, 2.398, 7.419], [7.377, 10.278, 11.792], [1.588, 9.875, 11.073], [0.279, 1.008, 5.592], [8.887, 2.209, 8.98], [8.561, 8.69, 9.222], [3.622, 2.554, 5.799], [1.772, 8.568, 8.771], [3.029, 1.61, 11.529], [7.494, 8.652, 11.958], [6.201, 0.14, 6.125], [4.479, 6.776, 8.792], [6.957, 6.063, 16.237], [0.579, 1.604, 10.187], [4.22, 1.172, 8.444], [2.745, 0.892, 9.132], [7.399, 4.626, 5.188], [4.439, 8.884, 5.25], [8.222, 4.952, 7.635], [5.248, 6.187, 5.153], [5.154, 1.344, 9.74], [1.017, 6.368, 7.629], [5.783, 4.693, 5.571], [9.318, 7.638, 8.258], [7.047, 4.818, 15.225], [10.579, 2.643, 16.169], [4.386, 9.938, 11.512], [4.57, 0.996, 11.271], [11.934, 1.782, 16.179], [8.778, 4.847, 6.088], [5.574, 1.671, 12.31], [7.301, 9.563, 6.628], [8.658, 9.953, 5.849], [10.596, 3.879, 15.135], [3.368, 7.593, 12.383], [10.303, 7.266, 7.013], [7.923, 2.342, 11.433], [10.142, 0.188, 7.944], [4.367, 7.405, 7.318], [8.355, 3.245, 10.143], [7.586, 9.566, 8.23], [0.325, 8.695, 6.36], [10.347, 1.604, 8.711], [0.586, 2.57, 6.085], [9.335, 4.37, 10.606], [6.732, 8.081, 6.225], [9.838, 9.338, 10.044], [4.511, 7.913, 9.944], [10.499, 9.936, 21.65], [6.999, 7.214, 21.849], [3.5, 8.688, 23.235], [1.764, 8.55, 19.665], [5.241, 2.292, 23.659], [1.746, 0.851, 22.129], [6.992, 4.684, 21.652], [1.746, 6.1, 22.136], [10.367, 5.751, 17.944], [7.002, 8.687, 23.24], [5.193, 8.554, 19.796], [1.697, 3.276, 19.72], [8.747, 0.85, 22.136], [7.103, 0.498, 17.981], [8.745, 2.289, 23.664], [8.694, 0.579, 20.034], [1.749, 9.983, 23.602], [3.497, 7.213, 21.847], [12.06, 6.892, 16.091], [10.535, 4.454, 19.536], [3.496, 1.964, 21.843], [8.539, 8.127, 13.004], [10.493, 3.436, 23.24], [3.496, 9.686, 19.528], [5.274, 0.583, 19.935], [8.388, 6.888, 16.202], [8.748, 1.755, 18.385], [7.01, 5.658, 17.881], [3.494, 3.436, 23.236], [8.752, 9.983, 23.612], [3.488, 5.784, 18.057], [8.809, 3.296, 19.739], [5.249, 7.544, 23.659], [8.704, 5.835, 19.973], [5.322, 5.828, 19.939], [7.005, 4.372, 19.525], [1.851, 1.767, 18.262], [5.16, 7.129, 18.312], [1.746, 2.289, 23.66], [5.247, 6.1, 22.134], [10.498, 7.214, 21.848], [5.218, 1.841, 18.158], [3.482, 4.408, 19.524], [10.496, 1.967, 21.847], [1.798, 7.128, 18.128], [10.408, 8.278, 17.963], [5.251, 9.986, 23.61], [1.75, 7.541, 23.663], [7.091, 3.019, 17.882], [10.527, 9.657, 19.558], [7.004, 9.934, 21.654], [6.997, 1.963, 21.85], [5.281, 3.316, 19.676], [10.5, 8.687, 23.237], [8.746, 6.099, 22.137], [12.174, 5.835, 19.904], [6.988, 8.23, 18.111], [5.246, 0.85, 22.133], [8.737, 4.732, 23.614], [3.503, 9.935, 21.649], [3.506, 0.512, 17.99], [6.993, 3.438, 23.238], [1.809, 0.563, 19.989], [9.129, 1.87, 16.21], [6.959, 9.702, 19.56], [10.488, 4.686, 21.656], [8.751, 7.54, 23.664], [3.494, 4.685, 21.653], [8.736, 7.194, 18.439], [1.739, 4.732, 23.61], [5.242, 4.735, 23.61], [3.48, 3.048, 17.975], [1.216, 8.523, 13.526], [4.43, 9.704, 15.501], [10.494, 0.599, 18.186], [3.524, 8.307, 17.881], [10.552, 3.153, 17.779], [8.502, 9.64, 15.477], [8.756, 8.592, 19.878], [5.301, 1.877, 16.162], [1.234, 4.399, 11.522], [10.293, 5.88, 15.794], [3.555, 4.485, 15.559], [7.603, 1.416, 13.894], [7.302, 5.47, 12.288], [7.128, 2.66, 15.553]]}, "run_times": ["melt and quench of 2 cells with the learned potential PET-MAD, 64 runs (158 atoms): 3,027 to 5,849 s each on 4 vCPUs (AMD EPYC).", "r²SCAN relaxation, 123 runs (158 atoms): 144 to 1,060 s each on 16 vCPUs (AMD EPYC, Intel Xeon).", "HSE06 single point, 4 runs (158 atoms): 428 to 952 s each on 16 vCPUs (AMD EPYC, Intel Xeon)."]}